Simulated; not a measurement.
{"material": "amorphous SiO₂/largely crystalline HfO₂ with an oxide layer of 50% Sm and 50% V", "family": "dipole layers between amorphous silica and largely crystalline hafnia", "design": {"dopant": "Sm", "codopant": "V", "share": 50}, "added_cations_1e14_per_cm2": {"Sm": 3.63, "V": 3.63}, "method": "Learned potentials made this structure. NEP89 quenched the two films, and PET-MAD relaxed them, and then, with every mass set to 25 u, melted the middle of the stack at 5000 K, held it at 3200 K for 4.5 ps, cooled it to 1400 K in 9 ps and then to 100 K, and relaxed it. r²SCAN in our DFT code at 500 eV (PAW, Γ point, dipole correction) then relaxed it for up to 12 steps, towards 0.12 eV/Å. Atoms tagged 0 stayed where the potentials put them, and those tagged 2 moved as one body. The undoped stacks' and crystalline oxides' values were calculated beforehand in our DFT code, with the same PAW files. A threshold shift is the vacuum step of a blank, which is the same stack with a layer of HfO₂, less this stack's. The learned potential is poor for open 4f shells, so it melted Y in place of Sm, and only the DFT relaxation tells the two apart. There Sm is trivalent, with its 4f electrons held in the core, so their levels are left out of the gap.", "check_against_measurements": "This method missed its check: for six elements, differences between mean shifts were 0.32 V off, where 0.25 was allowed and predicting no change gives 0.44. That supports a large change's direction, and not its size. The other quantities are unchecked. No measured shift was compared for Sm. No measured shift was compared for V.", "limits": "There is no silicon channel, gate metal or fixed charge, and the layer was put at the interface by hand. The potentials have no explicit long-range electrostatics. PET-MAD's energies favour large dipoles more than r²SCAN's do, so it probably exaggerates differences between layers. The slab's free faces can set its gap. The melt's height is fixed by an assumed volume for each oxide, which the added thickness mostly repeats.", "note": "This is one small glass. Its step scatters from glass to glass by 0.6 to 1.2 V, depending on the layer, so only the mean of many is a prediction. A state's shares are as our DFT code divides it among the atoms, and another division would give other shares.", "caution": "Some of these results are doubtful; see the notes after them.", "zero_of_the_shifts": "The blank only adds HfO₂ to HfO₂, which should shift nothing, yet its vacuum step lies 0.26 ± 0.05 V from that of the stack with no layer, for an unknown cause. So the zero of these shifts is unsure by about that much, and those from the blank were mostly more negative than the measured ones. This layer's mean shift is negative from the blank and positive from the stack with no layer, so the calculation doesn't show which way it moves a threshold.", "threshold_shift_of_all_cells_V": {"mean": -0.241, "standard_error": 0.066, "cells": 127, "mean_from_the_stack_with_no_layer": 0.026}, "r2SCAN": {"vacuum_step_hafnia_less_silica_eV": -0.8, "slab_gap_eV": 2.273, "highest_filled_state_shares": {"O": 0.95, "Si": 0.01, "Hf": 0.03, "Sm": 0.01, "V": 0.0}, "lowest_empty_state_shares": {"O": 0.28, "Si": 0.01, "Hf": 0.01, "Sm": 0.01, "V": 0.69}, "threshold_shift_V": -0.175, "largest_force_left_eV_per_angstrom": 0.08, "dopants": {"Sm": {"effective_coordination_number": 5.23, "oxygen_bond_angstrom": 2.333, "share_of_its_oxygens_on_Si": 0.14, "share_of_its_oxygens_on_Hf": 0.76}, "V": {"effective_coordination_number": 3.82, "oxygen_bond_angstrom": 1.708, "share_of_its_oxygens_on_Si": 0.27, "share_of_its_oxygens_on_Hf": 0.47}}, "Si_O_Si_bridges": 44, "oxygens_on_one_Si": 8, "O_O_bonds": 0}, "structure_from_the_learned_potentials": {"cell_angstrom": [10.5, 10.5, 30.0], "elements": "O O O O O O Si O Si Si Si O O O O O Si Si Si O O O O O O Si Si Si O O O Si O O O O Si O O O O Si O O O O Si Si O O Si Si O O Si O O O O O Si Si Si Si O O O Si O O O Si O O Hf O O Hf O Hf O O O Hf O Hf O O O O Hf O Hf Hf Hf Hf O O O O O O Hf O O O Hf O Hf O O O O Hf O O Hf Hf O O O Hf O O Hf O Hf O O O Hf Hf O O O Hf Hf O O O O Hf O O O O O Sm O O O Sm V V Sm O O O Sm O V O O O V O O O", "tags": "101110011011010001010010011000100001011110010000100011110011111001010101211122122221221112212111211211222111121122221212211221122111221221112221111111111111111111111111", "positions_angstrom": [[7.881, 2.699, 9.825], [5.072, 6.774, 6.575], [4.54, 6.803, 10.133], [8.074, 4.416, 11.861], [0.797, 8.442, 12.321], [7.881, 7.636, 6.238], [1.552, 8.604, 6.58], [5.842, 8.826, 10.721], [3.262, 5.78, 9.816], [4.148, 9.952, 6.413], [8.188, 0.308, 11.796], [2.414, 2.132, 15.884], [2.979, 3.093, 6.482], [3.703, 2.33, 12.481], [3.766, 5.393, 8.305], [9.77, 1.144, 8.67], [4.413, 2.364, 6.714], [5.757, 9.195, 12.287], [8.202, 1.289, 9.074], [3.439, 4.563, 10.913], [1.189, 4.68, 8.064], [5.832, 3.13, 6.406], [1.933, 0.344, 12.219], [2.469, 7.542, 7.445], [9.342, 5.638, 5.517], [10.406, 7.378, 13.199], [3.482, 0.771, 11.98], [9.357, 4.074, 5.963], [6.7, 7.83, 8.429], [0.802, 9.751, 7.444], [1.659, 6.24, 9.826], [0.252, 5.694, 8.925], [4.373, 0.968, 5.865], [9.897, 6.681, 7.925], [2.63, 5.498, 5.982], [7.236, 6.503, 10.546], [3.447, 0.871, 8.867], [7.759, 1.803, 12.23], [0.708, 9.882, 10.061], [5.776, 3.352, 11.267], [9.366, 6.691, 12.146], [7.42, 2.819, 6.686], [1.883, 1.278, 8.684], [7.834, 1.683, 16.947], [0.444, 3.66, 5.876], [4.423, 2.023, 8.302], [1.805, 4.212, 6.607], [0.62, 0.262, 8.683], [7.227, 9.8, 12.616], [3.784, 10.035, 8.005], [9.432, 7.019, 6.384], [6.34, 7.835, 6.852], [4.566, 10.248, 12.653], [9.652, 5.246, 9.996], [6.054, 7.441, 9.91], [6.185, 6.016, 15.205], [8.34, 2.939, 5.277], [7.462, 1.465, 7.619], [3.921, 3.188, 18.98], [3.803, 0.676, 10.409], [4.378, 3.739, 11.952], [8.578, 5.759, 11.116], [8.335, 2.802, 15.687], [3.541, 6.37, 7.03], [8.438, 3.956, 7.362], [7.901, 0.134, 10.171], [2.795, 9.296, 5.708], [7.372, 3.075, 11.316], [5.598, 9.187, 6.288], [9.756, 0.079, 12.125], [0.24, 7.899, 5.841], [0.687, 9.92, 11.687], [7.723, 3.09, 22.704], [8.638, 4.293, 16.289], [2.404, 6.453, 20.607], [3.6, 6.682, 18.982], [7.723, 10.091, 22.705], [3.885, 1.337, 23.202], [4.662, 4.655, 13.319], [1.219, 6.586, 24.297], [7.767, 1.339, 24.662], [10.251, 6.588, 22.903], [10.25, 3.087, 22.905], [7.474, 5.762, 16.973], [2.514, 4.836, 24.673], [1.22, 3.086, 24.297], [1.324, 4.493, 20.455], [3.931, 8.71, 16.816], [6.324, 9.949, 18.063], [7.766, 4.838, 24.66], [6.474, 3.085, 24.291], [3.32, 8.318, 21.016], [9.137, 4.837, 23.189], [2.802, 3.11, 20.639], [4.758, 4.984, 18.479], [7.519, 10.122, 20.489], [0.073, 1.336, 24.717], [3.68, 1.333, 21.199], [6.979, 2.884, 14.823], [5.327, 1.335, 24.723], [9.029, 1.239, 21.112], [6.189, 4.216, 17.285], [1.22, 10.085, 24.297], [0.073, 4.837, 24.719], [2.473, 6.59, 22.715], [6.617, 1.412, 20.264], [10.247, 4.912, 19.279], [8.855, 4.992, 21.095], [7.596, 3.112, 20.572], [10.249, 10.086, 22.906], [0.643, 6.836, 19.783], [0.102, 1.713, 17.521], [4.998, 10.086, 22.91], [6.474, 6.585, 24.29], [2.514, 1.339, 24.674], [5.326, 8.335, 24.722], [4.82, 8.374, 18.731], [9.137, 1.336, 23.19], [1.258, 7.704, 16.894], [2.472, 3.091, 22.714], [7.724, 6.59, 22.704], [7.534, 6.596, 20.519], [6.266, 8.382, 20.263], [2.514, 8.338, 24.671], [3.886, 8.336, 23.2], [8.444, 7.609, 16.528], [0.726, 1.104, 15.804], [5.327, 4.836, 24.722], [7.766, 8.338, 24.659], [9.19, 3.103, 19.33], [2.534, 10.209, 20.593], [10.194, 1.166, 19.342], [0.072, 8.335, 24.719], [4.998, 3.086, 22.91], [8.628, 6.272, 18.764], [6.474, 10.085, 24.292], [9.137, 8.336, 23.189], [1.671, 1.656, 19.741], [8.762, 8.237, 20.956], [6.438, 4.751, 20.076], [4.998, 6.585, 22.908], [3.885, 4.836, 23.201], [2.472, 10.092, 22.715], [3.758, 4.92, 21.081], [9.816, 9.846, 16.269], [5.132, 1.358, 16.508], [3.629, 6.755, 14.717], [3.254, 1.45, 17.791], [7.167, 9.925, 15.47], [9.328, 8.357, 14.044], [3.82, 10.12, 19.087], [5.048, 3.449, 15.508], [6.603, 0.491, 16.777], [5.027, 6.374, 14.022], [1.737, 5.698, 16.006], [5.557, 7.774, 13.089], [8.818, 10.162, 18.978], [1.769, 10.313, 17.385], [10.101, 8.34, 18.632], [3.71, 4.814, 16.734], [2.28, 9.028, 16.392], [0.699, 6.408, 14.159], [9.651, 2.113, 15.023], [6.019, 6.734, 18.114], [8.669, 8.941, 15.511], [0.728, 9.804, 19.872], [1.824, 9.777, 14.947], [0.599, 4.927, 17.577]]}, "structure_after_r2SCAN": {"cell_angstrom": [10.5, 10.5, 30.0], "elements": "O O O O O O Si O Si Si Si O O O O O Si Si Si O O O O O O Si Si Si O O O Si O O O O Si O O O O Si O O O O Si Si O O Si Si O O Si O O O O O Si Si Si Si O O O Si O O O Si O O Hf O O Hf O Hf O O O Hf O Hf O O O O Hf O Hf Hf Hf Hf O O O O O O Hf O O O Hf O Hf O O O O Hf O O Hf Hf O O O Hf O O Hf O Hf O O O Hf Hf O O O Hf Hf O O O O Hf O O O O O Sm O O O Sm V V Sm O O O Sm O V O O O V O O O", "tags": "101110011011010001010010011000100001011110010000100011110011111001010101211122122221221112212111211211222111121122221212211221122111221221112221111111111111111111111111", "positions_angstrom": [[7.861, 2.694, 9.824], [5.072, 6.774, 6.575], [4.484, 6.827, 10.123], [8.06, 4.413, 11.837], [0.68, 8.468, 12.322], [7.881, 7.636, 6.238], [1.552, 8.604, 6.58], [5.81, 8.826, 10.705], [3.232, 5.786, 9.8], [4.148, 9.952, 6.413], [8.139, 0.321, 11.782], [1.999, 2.245, 15.819], [2.979, 3.093, 6.482], [3.659, 2.337, 12.457], [3.766, 5.393, 8.305], [9.77, 1.144, 8.67], [4.413, 2.364, 6.714], [5.706, 9.202, 12.272], [8.202, 1.289, 9.074], [3.383, 4.523, 10.831], [1.189, 4.68, 8.064], [5.832, 3.13, 6.406], [1.895, 0.35, 12.188], [2.469, 7.542, 7.445], [9.342, 5.638, 5.517], [10.206, 7.44, 13.149], [3.441, 0.774, 11.966], [9.357, 4.074, 5.963], [6.7, 7.83, 8.429], [0.802, 9.751, 7.444], [1.637, 6.26, 9.807], [0.252, 5.694, 8.925], [4.373, 0.968, 5.865], [9.897, 6.681, 7.925], [2.63, 5.498, 5.982], [7.141, 6.427, 10.486], [3.447, 0.871, 8.867], [7.687, 1.806, 12.218], [0.677, 9.881, 10.056], [5.736, 3.377, 11.243], [9.205, 6.804, 12.035], [7.42, 2.819, 6.686], [1.883, 1.278, 8.684], [7.475, 1.712, 16.844], [0.444, 3.66, 5.876], [4.423, 2.023, 8.302], [1.805, 4.212, 6.607], [0.62, 0.262, 8.683], [7.175, 9.809, 12.59], [3.784, 10.035, 8.005], [9.432, 7.019, 6.384], [6.34, 7.835, 6.852], [4.519, 10.258, 12.648], [9.636, 5.249, 9.982], [6.011, 7.438, 9.897], [5.906, 5.986, 15.188], [8.34, 2.939, 5.277], [7.462, 1.465, 7.619], [3.551, 3.328, 19.033], [3.8, 0.674, 10.403], [4.318, 3.743, 11.901], [8.515, 5.755, 11.062], [8.005, 2.845, 15.611], [3.541, 6.37, 7.03], [8.438, 3.956, 7.362], [7.877, 0.131, 10.157], [2.795, 9.296, 5.708], [7.328, 3.084, 11.309], [5.598, 9.187, 6.288], [9.712, 0.137, 12.111], [0.24, 7.899, 5.841], [0.629, 9.942, 11.682], [7.278, 3.212, 22.754], [8.295, 4.327, 16.227], [2.045, 6.582, 20.654], [3.285, 6.814, 19.031], [7.278, 10.213, 22.754], [3.439, 1.458, 23.251], [4.497, 4.713, 13.225], [0.774, 6.707, 24.346], [7.322, 1.46, 24.711], [9.806, 6.709, 22.952], [9.805, 3.209, 22.954], [7.166, 5.788, 17.0], [2.069, 4.958, 24.722], [0.774, 3.207, 24.347], [0.946, 4.615, 20.517], [3.58, 8.816, 16.72], [5.971, 10.025, 17.94], [7.321, 4.959, 24.709], [6.029, 3.206, 24.341], [2.876, 8.435, 21.117], [8.692, 4.958, 23.239], [2.423, 3.234, 20.69], [4.423, 5.095, 18.496], [7.154, 10.247, 20.538], [-0.372, 1.457, 24.767], [3.272, 1.44, 21.232], [6.677, 2.917, 14.708], [4.882, 1.456, 24.772], [8.615, 1.374, 21.151], [5.867, 4.268, 17.328], [0.775, 10.206, 24.347], [-0.373, 4.958, 24.768], [2.028, 6.711, 22.765], [6.223, 1.524, 20.28], [9.861, 5.051, 19.388], [8.446, 5.111, 21.14], [7.2, 3.217, 20.605], [9.804, 10.207, 22.956], [0.292, 6.96, 19.81], [-0.22, 1.741, 17.522], [4.552, 10.207, 22.959], [6.028, 6.706, 24.34], [2.069, 1.461, 24.723], [4.881, 8.456, 24.772], [4.501, 8.467, 18.615], [8.692, 1.458, 23.239], [0.941, 7.72, 16.784], [2.027, 3.212, 22.764], [7.279, 6.711, 22.754], [7.157, 6.736, 20.577], [5.905, 8.492, 20.181], [2.069, 8.46, 24.721], [3.441, 8.457, 23.249], [8.113, 7.623, 16.427], [0.359, 1.144, 15.779], [4.881, 4.957, 24.772], [7.321, 8.459, 24.708], [8.796, 3.224, 19.36], [2.155, 10.307, 20.635], [9.805, 1.31, 19.364], [-0.373, 8.456, 24.769], [4.552, 3.207, 22.959], [8.238, 6.392, 18.792], [6.029, 10.206, 24.341], [8.692, 8.457, 23.238], [1.287, 1.802, 19.758], [8.35, 8.368, 21.02], [6.061, 4.891, 20.075], [4.553, 6.706, 22.957], [3.439, 4.957, 23.25], [2.027, 10.213, 22.765], [3.367, 5.042, 21.139], [9.428, 9.884, 16.259], [4.765, 1.361, 16.388], [3.412, 6.785, 14.622], [2.855, 1.56, 17.812], [6.826, 9.92, 15.339], [9.138, 8.409, 14.002], [3.415, 10.144, 19.094], [4.699, 3.51, 15.432], [6.252, 0.522, 16.63], [4.827, 6.417, 13.967], [1.348, 5.593, 15.991], [5.476, 7.802, 13.083], [8.422, 10.31, 19.01], [1.377, 10.295, 17.351], [9.77, 8.472, 18.543], [3.38, 4.872, 16.763], [1.92, 9.072, 16.305], [0.433, 6.395, 14.072], [9.321, 2.147, 14.961], [5.636, 6.834, 17.971], [8.344, 8.96, 15.424], [0.346, 9.968, 19.897], [1.431, 9.879, 14.891], [0.163, 4.994, 17.66]]}, "notes_on_the_results": {"known_limit": "Where our DFT code holds a lanthanide's 4f shell in the core, it uses pslibrary's PAW files with an added f projector. That projector was set by agreement with VASP, so a repeat in VASP isn't wholly independent. "}, "run_times": ["melt and quench of 2 cells with the learned potential PET-MAD, 64 runs (168 atoms): 2,203 to 5,305 s each on 4 vCPUs (AMD EPYC, Intel Xeon).", "r²SCAN relaxation in our DFT code, 128 runs (168 atoms): 153 to 782 s each on 16 vCPUs (AMD EPYC, Intel Xeon).", "HSE06 single point in our DFT code, 4 runs (168 atoms): 536 to 917 s each on 16 vCPUs (AMD EPYC)."]}